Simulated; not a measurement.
{"formula": "Ti2Co3Ga", "space_group": "P-3m1", "property": "relaxed structure and formation energy", "method": {"name": "r²SCAN", "program": "dft", "known_error": "On magnetic metals in our tests, it missed measured formation enthalpies by 0.08 eV per atom and volumes by 2% on average. Its competing phases and elements may have used any of our builds. Put on one zero, their energies agreed within 0.13 meV per atom in nine of ten, but about one magnetic run in fifty ended in another state."}, "notes": ["A learned potential took the relaxation's first steps, and DFT finished it. No distortion of lower symmetry was looked for, except any that an order of spins or orbitals brings, so the crystal may be unstable against one.", "The hull is built from a list of measured and predicted phases of these elements, in the same method. Most of those were relaxed by a learned potential and then loosely by DFT, which in a few left the potential's cell as it was.", "In our tests the cohesive energies of 22 transition metals missed by 0.4 eV per atom on average, and a compound carries its elements' errors in proportion.", "The states at the Fermi level are averaged over about 0.1 eV.", "A label such as Ti1 counts that element's sites, in the structure's order.", "The formation energy is relative to ω-Ti (lower in r²SCAN than its usual form), ferromagnetic fcc Co (lower in r²SCAN than its usual form) and α-Ga.", "Our list of phases has no other structure of this formula, so none was compared.", "r²SCAN puts the magnetic metals Cr, Fe and Co too low in energy beside many of their compounds, so one that has been made can seem unstable, most of all where that element is among its competing phases. In our tests, the formation energies of CoSb, Co₂P, Zr₂Co, HfCo₂, FeGe, FeSi and Cr₃Si lay about 0.1 to 0.2 eV per atom above measured ones, but those of Pt's alloys with Cr or Fe (CrPt₃, FePt, FePt₃ and Fe₃Pt) lay about as far below.", "r²SCAN can give a metal moments that are too large, or that the real one lacks, and can choose the wrong order."], "structure": {"cell": {"a": 4.135, "c": 10.197}, "sites": [["Ti", "1a", 0, 0, 0], ["Ti", "1b", 0, 0, 0.5], ["Ti", "2d", "1/3", "2/3", 0.1771], ["Co", "2c", 0, 0, 0.248], ["Co", "2d", "1/3", "2/3", 0.4185], ["Co", "2d", "1/3", "2/3", 0.9188], ["Ga", "2d", "1/3", "2/3", 0.6641]], "relaxed_in": "r²SCAN", "before_relaxation": {"source": "a calculated one from the Alexandria database", "space_group": "P-3m1", "cell": {"a": 4.151, "c": 10.228}, "sites": [["Ti", "1a", 0, 0, 0], ["Ti", "1b", 0, 0, 0.5], ["Ti", "2d", "1/3", "2/3", 0.1763], ["Co", "2c", 0, 0, 0.247], ["Co", "2d", "1/3", "2/3", 0.4187], ["Co", "2d", "1/3", "2/3", 0.9199], ["Ga", "2d", "1/3", "2/3", 0.6649]]}}, "values": {"formation_energy_eV_per_atom": -0.47, "energy_above_hull_meV_per_atom": 8, "cohesive_energy_eV_per_atom": 4.87, "band_gap_eV": 0.0, "states_at_fermi_level_per_eV_per_atom": 0.32, "unenhanced_sommerfeld_coefficient_mJ_per_K2_per_mol_of_atoms": 0.75, "density_g_per_cm3": 7.53, "volume_Å3_per_atom": 12.58, "magnetic_order": "ferromagnetic", "kind_of_order_is_decided_in_this_method": true, "net_moment_μB_per_formula_unit": 2.0, "dimensions_of_bonding": 3, "is_polar": false, "nearest_neighbours_Å": {"Ti–Co": 2.46, "Co–Ga": 2.5}, "neighbours": {"Ti1": "8 Co at 2.53 Å and 6 Ti at 2.99 Å", "Ti2": "8 Co (6 at 2.53 and 2 at 2.57 Å) and 6 Ga at 2.92 Å", "Ti3": "8 Co at 2.46 to 2.63 Å, 3 Ga at 2.88 Å and 3 Ti at 2.99 Å", "Co1": "5 Ti (3 at 2.49, 1 at 2.53 and 1 at 2.57 Å), 3 Ga at 2.55 Å and 6 Co (3 at 2.93 and 3 at 2.95 Å)", "Co2": "4 Ti (1 at 2.46 and 3 at 2.53 Å), 4 Ga (1 at 2.50 and 3 at 2.53 Å) and 6 Co (3 at 2.91 and 3 at 2.95 Å)", "Co3": "7 Ti (3 at 2.53, 3 at 2.58 and 1 at 2.63 Å), 1 Ga at 2.60 Å and 6 Co (3 at 2.91 and 3 at 2.93 Å)", "Ga": "8 Co at 2.50 to 2.60 Å and 6 Ti (3 at 2.88 and 3 at 2.92 Å)"}, "lowest_mixture_of_other_formulas": [{"formula": "Ti3Co4Ga", "space_group": "R-3m", "share_of_atoms": 0.667, "formation_energy_eV_per_atom": -0.463, "structure_is_from": "Alexandria"}, {"formula": "Co2TiGa", "space_group": "Fm-3m", "share_of_atoms": 0.333, "formation_energy_eV_per_atom": -0.509, "structure_is_from": "the Materials Project"}], "energy_above_that_mixture_meV_per_atom": 8}, "notes_on_the_results": {"notes": ["The relaxed crystal is itself among the listed phases, one from Alexandria."]}, "run_times": {"relaxation_and_ground_state": ["The learned potential PET-OMat, first guess at the structure, which DFT may not use (12 atoms): 13 s on 4 vCPUs (Intel Xeon).", "r²SCAN single point (12 atoms, 72 k-points, spin-polarised): 21 s on 4 vCPUs (AMD EPYC).", "r²SCAN single point, 2 runs (12 atoms, 400 k-points, spin-polarised, light settings): 24 s to 3.0 min each on 16 vCPUs (AMD EPYC).", "r²SCAN relaxation (12 atoms, 243 k-points, spin-polarised, 5 steps): 40 s on 4 vCPUs (Intel Xeon Platinum 8259CL).", "r²SCAN single point (12 atoms, 400 k-points, light settings): 14 s on 4 vCPUs (AMD EPYC).", "r²SCAN single point, 36 runs (spin-polarised): from 9 s (12 atoms, 400 k-points, light settings) to 1.8 min (48 atoms, 144 k-points, light settings) on 16 vCPUs, summing to 23 min.", "r²SCAN single point (12 atoms, 576 k-points, spin-polarised): 27 s on 4 vCPUs (Intel Xeon 6975P-C).", "r²SCAN relaxation, 3 runs (24 atoms, spin-polarised): from 31 s (162 k-points, 4 steps) to 80 s (126 k-points, 6 steps) on 16 vCPUs (AMD EPYC), summing to 2.9 min.", "r²SCAN single point with band energies, 3 runs (12 atoms, 576 k-points, spin-polarised): from 27 s (bands at 41 k-points) to 87 s (bands at 192 k-points) on 4 vCPUs, summing to 2.6 min.", "Together these used 8.0 vCPU-hours."]}}